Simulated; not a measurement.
{"formula": "Ti6PtGa5", "space_group": "Immm", "property": "Bader charges", "method": {"name": "r²SCAN, with Bader's analysis of the density", "program": "our DFT code", "known_error": "In our tests on over 100 crystals, our DFT code's and VASP's mean charges of an element differed by 0.01 e in the median, and by about 0.3 e at most, in perchlorates, where our DFT code's match a calculation with all the electrons."}, "notes": ["Sites are numbered by element in the order of the structure's list, and are given only where an element's atoms differ by 0.05 e or more.", "A Bader charge is not an oxidation state: in a salt it's usually smaller, and in an alloy it also counts how the atoms share the space.", "Our own script averages the atoms' charges, and gives any maximum of the density on a bond between two like atoms of a non-metal or metalloid to those atoms.", "Electrons between the atoms, as in an electride, count as an atom's unless the density has a maximum there.", "The values leave out spin–orbit coupling.", "The remaining notes are on the crystal's structure and ground state.", "r²SCAN can give a metal moments that are too large, or that the real one lacks, and can choose the wrong order."], "caution": "The crystal's structure or ground state is in some doubt; see the notes after the results.", "structure": {"cell": {"a": 3.933, "b": 7.92, "c": 11.942}, "sites": [["Ti", "4g", 0, 0.2544, 0], ["Ti", "8l", 0, 0.2461, 0.3326], ["Pt", "2b", 0, 0.5, 0.5], ["Ga", "2c", 0.5, 0.5, 0], ["Ga", "4i", 0, 0, 0.1597], ["Ga", "4j", 0.5, 0, 0.3317]], "relaxed_in": "r²SCAN", "starting_structure": "a calculated one from the Alexandria database"}, "values": {"mean_charges_e": {"Ti": 1.05, "Pt": -1.95, "Ga": -0.87}, "charges_of_unlike_sites_e": {"Ti1": 1.11, "Ti2": 1.02, "Ga1": -1.03, "Ga2": -0.65, "Ga3": -1.02}, "mean_basin_volumes_Å3": {"Ti": 11.5, "Pt": 23.9, "Ga": 18.6}}, "ground_state": {"method": "r²SCAN", "program": "our DFT code", "energy_above_hull_meV_per_atom": 6, "magnetic_order": "antiferromagnetic"}, "notes_on_the_results": {"notes": ["The remaining notes are on the crystal's structure and ground state.", "In its magnetic order, a distortion strains the crystal by up to 0.5%, which is averaged out in the structure that is given."]}, "run_times": {"this_property": ["Our DFT code, r²SCAN single point with Bader charges (24 atoms, 240 k-points, spin-polarised): 89 s on 16 vCPUs (AMD EPYC)."]}}